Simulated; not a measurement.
{"formula": "ZnS", "space_group": "P3m1", "property": "refractive index and optical absorption", "method": {"name": "r²SCAN by independent particles, moved to HSE06's gap, without excitons, local fields, phonons or spin–orbit coupling", "program": "dft", "known_error": "In our tests on 54 crystals with direct gaps over 1.2 eV, it missed the refractive index measured below the gap by 3% on average, while Abbe numbers were about a quarter too high, and absorption near the edge was often only half the measured."}, "notes": ["The onsets share the error of HSE06's gap. In our tests on 150 semiconductors to which it gave 1 to 4 eV, HSE06 missed the measured gap by 0.3 eV on average, and was up to about 1 eV too narrow in ionic ones.", "The remaining notes are on the crystal's structure and ground state.", "The gap in r²SCAN is typically 20 to 30% too narrow, by our tests."], "structure": {"cell": {"a": 3.81, "c": 62.288}, "sites": [["Zn", "1a", 0, 0, 0], ["Zn", "1a", 0, 0, 0.1001], ["Zn", "1a", 0, 0, 0.2001], ["Zn", "1a", 0, 0, 0.3501], ["Zn", "1a", 0, 0, 0.5], ["Zn", "1a", 0, 0, 0.7], ["Zn", "1a", 0, 0, 0.8001], ["Zn", "1b", "1/3", "2/3", 0.1501], ["Zn", "1b", "1/3", "2/3", 0.3], ["Zn", "1b", "1/3", "2/3", 0.4001], ["Zn", "1b", "1/3", "2/3", 0.55], ["Zn", "1b", "1/3", "2/3", 0.65], ["Zn", "1b", "1/3", "2/3", 0.85], ["Zn", "1b", "1/3", "2/3", 0.9501], ["Zn", "1c", "2/3", "1/3", 0.05], ["Zn", "1c", "2/3", "1/3", 0.2501], ["Zn", "1c", "2/3", "1/3", 0.4501], ["Zn", "1c", "2/3", "1/3", 0.6], ["Zn", "1c", "2/3", "1/3", 0.75], ["Zn", "1c", "2/3", "1/3", 0.9], ["S", "1a", 0, 0, 0.0626], ["S", "1a", 0, 0, 0.1627], ["S", "1a", 0, 0, 0.3125], ["S", "1a", 0, 0, 0.4625], ["S", "1a", 0, 0, 0.6625], ["S", "1a", 0, 0, 0.7626], ["S", "1a", 0, 0, 0.9625], ["S", "1b", "1/3", "2/3", 0.1126], ["S", "1b", "1/3", "2/3", 0.2626], ["S", "1b", "1/3", "2/3", 0.3626], ["S", "1b", "1/3", "2/3", 0.5125], ["S", "1b", "1/3", "2/3", 0.6126], ["S", "1b", "1/3", "2/3", 0.8125], ["S", "1b", "1/3", "2/3", 0.9126], ["S", "1c", "2/3", "1/3", 0.0125], ["S", "1c", "2/3", "1/3", 0.2126], ["S", "1c", "2/3", "1/3", 0.4126], ["S", "1c", "2/3", "1/3", 0.5625], ["S", "1c", "2/3", "1/3", 0.7125], ["S", "1c", "2/3", "1/3", 0.8625]], "relaxed_in": "r²SCAN", "starting_structure": "a calculated one from the Materials Project"}, "values": {"refractive_index_at_long_wavelengths": 2.28, "electronic_permittivity": 5.21, "refractive_index_at_589_nm": 2.37, "birefringence_at_long_wavelengths": 0.005, "birefringence_at_589_nm": 0.006, "abbe_number": 20, "onset_of_direct_absorption_at_1_per_μm_eV": 3.42, "onset_above_band_gap_eV": 0.03, "onset_of_direct_absorption_at_10_per_μm_eV": 4.62, "direct_absorption_at_589_nm_per_μm": 0, "efficiency_of_an_ideal_solar_cell_0.5_μm_thick_by_direct_absorption_percent": 1.6}, "measured": ["Measured on ZnS (ZnS type): electronic permittivity 5.07.", "Measured on ZnS (zincblende, F-43m): electronic permittivity 5.35.", "Measured on ZnS (phase not stated): electronic permittivity 5.2.", "Measured on ZnS (cubic): refractive index 2.368 (wavelength not clearly stated).", "Measured on ZnS (phase not stated): refractive index 2.4 (at 532 nm).", "Measured on ZnS (phase not stated): refractive index 2.35 (nominal, over 0.4-20 um).", "Measured on ZnS (wurtzite, P63mc): size of the birefringence 0.004 (single crystal, at 1400 nm).", "Measured on ZnS (wurtzite, P63mc): size of the birefringence 0.02."], "ground_state": {"method": "r²SCAN", "program": "dft", "energy_above_hull_meV_per_atom": 0, "magnetic_order": "none"}, "notes_on_the_results": {"notes": ["Every transition is moved up by 0.67 eV, which makes the least direct gap 3.39 eV, as in HSE06. That is also its band gap.", "The transition across r²SCAN's least direct gap, at Γ, is allowed: its Kane energy 2|p|²/m is 11.13 eV, as a mean over polarisations (11 across c and 12 along c). That is summed over the 7 transitions within about 0.03 eV of the lowest.", "The polarisations' onsets lie close together: their spread, from where one reaches 1 per μm to where all do, is 0.02 eV.", "Up to 10 eV, the mean ε₂, smoothed by 0.1 eV, has peaks of 14 at 7.1 eV and 8.9 at 8.8 eV."]}, "run_times": {"this_property": ["HSE06 single point with band energies (40 atoms, 36 k-points, bands at 1 k-point): 2.0 min on 32 vCPUs (Intel Xeon).", "r²SCAN single point with independent-particle optics (40 atoms, 64 k-points, 331 bands, k·p interpolation between the k-points): 55 s on 16 vCPUs (Intel Xeon).", "r²SCAN single point with independent-particle optics (40 atoms, 64 k-points, 1 k-point for the optics, 71 empty bands): 42 s on 16 vCPUs (Intel Xeon).", "Together these used 89 vCPU-minutes."]}}